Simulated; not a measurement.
{"formula": "PbSe", "space_group": "Pm-3m", "property": "electron–phonon coupling and superconductivity", "method": {"name": "An attempt at harmonic phonons and their coupling to the electrons by linear response in PBEsol, with spin–orbit coupling", "program": "dft", "known_error": "In our tests on 11 heavy superconductors it gave 0.4 to 3.4 times the measured transition temperatures, and typically 0.8 times."}, "notes": ["The second relaxation and the linear response have no dispersion forces.", "The second relaxation has no spin–orbit coupling.", "It's in PBEsol since we don't run r²SCAN's linear response with spin–orbit coupling."], "values": {"electron_phonon_coupling_lambda": null, "superconducting_temperature_K": null}, "structure": {"cell": {"a": 3.739}, "sites": [["Pb", "1a", 0, 0, 0], ["Se", "1b", 0.5, 0.5, 0.5]], "relaxed_in": "r²SCAN+rVV10", "starting_structure": "a calculated one from the Materials Project"}, "ground_state": {"method": "r²SCAN+rVV10", "program": "dft", "energy_above_hull_meV_per_atom": 238, "magnetic_order": "none"}, "notes_on_the_results": {"notes": ["No value is given. In PBEsol it has an imaginary harmonic phonon, of 7.9i meV at q = (0.33, 0.33, 0) in the reciprocal axes of the cell that is given. The crystal may distort, or be held by its atoms' own motion, or the functional may be wrong. In that phonon, Se has 99% of the atoms' mean square displacement. Of the mean square motion between Se and its nearest neighbours (Pb), 33% is along the bonds and the rest across them. For the linear response, the crystal was first relaxed again in PBEsol, where its volume is 2.6% smaller.", "The remaining notes are on the crystal's structure and ground state.", "The crystal lies 238 meV per atom above another structure of this formula, a measured one (COD 9011360) in space group Fm-3m.", "Spin–orbit coupling takes the ground state's density of states at the Fermi level from 0.31 to 0.41 per eV per atom."]}, "run_times": {"this_property": ["PBEsol single point (2 atoms, 256 k-points): 4 s on 4 vCPUs (AMD EPYC).", "PBEsol relaxation, 2 runs (2 atoms): 7 s (13×13×13 k-mesh, 5 steps) and 9 s (4,394 k-points, 4 steps) on 4 vCPUs (AMD EPYC).", "PBEsol+SOC DFPT electron–phonon coupling with its ground state, Boltzmann resistivity and Eliashberg equations, stopped early after an imaginary phonon (2 atoms, 1,458 k-points, 54-point q-mesh): 82 s on 60 vCPUs (AMD EPYC).", "Together these used 83 vCPU-minutes."]}}